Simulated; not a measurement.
{"formula": "RbP", "space_group": "Pnma", "property": "optical response and colour of a metal", "method": {"name": "r²SCAN+rVV10", "program": "dft", "known_error": "In our tests on 21 metals, its reflectance near 633 nm missed the measured one by 4 percentage points in the median, but by 19 to 28 in copper, TiN and AuAl₂, and in an earlier test by 38 in VN."}, "notes": ["The spectrum is that of independent particles, without local fields or spin–orbit coupling. The free electrons' damping isn't calculated, but taken as 0.1 eV. The transitions between bands are smeared by 0.1 eV, and their lifetimes, which would smooth peaks and dips, are left out.", "A reflectance is a flat surface's at normal incidence, and the colour is that of its mirror reflection in daylight. They and ε are means over polarisations. The film is free-standing and has that mean ε, and the sunlight is AM1.5G. The sphere is far smaller than the wavelength, and a value for a range is a mean over photon energy. The dip is the lowest clear local minimum from 390 to 750 nm, and its place is only rough.", "The lowest plasmon is taken as the first energy at which ε₁ rises through zero with an ε₂ under 2, or under 5 if that zero is sharp. The strongest peak of energy loss can lie far higher."], "caution": "Some of these results are doubtful; see the notes after them.", "structure": {"cell": {"a": 19.354, "b": 3.845, "c": 6.39}, "sites": [["Rb", "4c", 0.0351, 0.25, 0.2354], ["Rb", "4c", 0.2855, 0.25, 0.9177], ["P", "4c", 0.1118, 0.25, 0.7392], ["P", "4c", 0.3617, 0.25, 0.4176]], "relaxed_in": "r²SCAN+rVV10", "starting_structure": "a calculated one from the Open Quantum Materials Database"}, "values": {"unscreened_plasma_energy_of_free_electrons_eV": 3.23, "least_unscreened_plasma_energy_over_polarisations_eV": 0.33, "polarisation_of_plasmon_and_onset": "along b", "lowest_plasmon_eV": 2.33, "interband_onset_eV": null, "width_of_clear_window_above_plasmon_eV": 0.48, "reflectance_percent": {"450 nm": 14, "550 nm": 21, "633 nm": 24, "650 nm": 27}, "permittivity_at_633_nm": {"ε1": 2.9, "ε2": 1.5}, "dip_in_reflectance": {"wavelength_nm": 500, "reflectance_percent": 12}, "interband_ε2": {"0.5 eV": 7.3, "0.75 eV": 1.8, "1 eV": 0.37, "1.25 eV": 0.21, "1.5 eV": 0.15, "2 eV": 1.5, "3 eV": 1.2, "5 eV": 4.1}, "colour_CIELAB": {"L*": 51, "a*": 8, "b*": 13, "C*": 15}, "sunlight_absorbed_by_an_opaque_piece_percent": 68, "daylight_through_a_10_nm_film_percent": 85, "width_of_hyperbolic_range_eV": 1.13, "absorption_of_a_small_sphere_in_water_um2_per_um3": {"400 to 700 nm": 13, "700 to 1350 nm": 6.5}, "mean_interband_ε2_from_800_to_2500_nm": 1.4}, "ground_state": {"method": "r²SCAN+rVV10", "program": "dft", "energy_above_hull_meV_per_atom": 89, "magnetic_order": "none"}, "notes_on_the_results": {"notes": ["The free electrons' plasma energy is 3.23 eV (1.2 along a, 5.4 along b and 0.3 along c). The plasmon is given for light polarised along b, where the crystal conducts best. With the transitions between bands, the lowest plasmon lies at 2.33 eV, where that polarisation's ε₁ rises through zero and ε₂, with the free electrons' part, is 1.1. By axis, the lowest plasmons are: 0.96 eV along a, 2.33 eV along b and none under 8 eV (a zero at 7.08 eV is too damped) along c.", "Up to 8 eV, the mean ε₂ of the transitions between bands has local peaks of 1.6 at 2.1 eV, 7.2 at 3.8 eV and 6.4 at 6.0 eV. For light polarised along b, the ε₂ of the transitions between bands is already over 1 at 0.3 eV, the lowest energy that is looked at, so no onset is given. But it falls under 1 higher up. Counting only energies below 5 eV, it stays there longest from 0.83 eV, and that stretch ends at 1.82 eV. It stays under 1 from the plasmon up to 2.81 eV, which is a clear window of 0.48 eV.", "At 633 nm, by axis, ε is 4.3 + 0.80i along a, −1.5 + 2.3i along b and 6.0 + 1.6i along c. Depending on the polarisation, it reflects 13% along a, 41% along b and 19% along c, a contrast of 28 points.", "Between 0.5 and 5 eV, a small sphere of it in water absorbs with its most prominent peak at 1.77 eV, where its cross-section for each volume is 48 μm² per μm³ and ε is −3.6 + 1.3i for the polarisation that absorbs most. The sphere's plasmon needs ε₁ near −3.5 and a small ε₂.", "From 0.77 eV to 1.90 eV the crystal is hyperbolic: ε₁ is negative for one polarisation and positive for another, and in both larger in size than ε₂. The loss matters least at 1.24 eV, where ε is 2.1 + 0.25i along a, −16 + 1.8i along b and 4.6 + 0.21i along c. Its lower end is set by the positive ε₁, and just beyond it ε is 2.0 + 2.0i along c. Its upper end is set by the negative ε₁, and just beyond it ε is −1.9 + 1.9i along b.", "Its free electrons move almost only along one direction. Such a metal often opens a gap by a Peierls distortion, which needs a larger cell or less symmetry than the relaxation allows.", "The remaining notes are on the crystal's structure and ground state.", "The crystal's relaxation began in space group P2_12_12_1 with 16 atoms in the primitive cell, and ended within 0.03 Å of the higher symmetry of space group Pnma.", "Another structure of this formula, one built by analogy with a form of RbSb, in space group P2_1/c, lies 86 meV per atom below the crystal."]}, "run_times": {"this_property": ["r²SCAN+rVV10 single point with independent-particle optics (16 atoms, 144 k-points, 72-point k-mesh for the optics, 186 bands, k·p interpolation between the k-points): 52 s on 16 vCPUs (Intel Xeon)."]}}